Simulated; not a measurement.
{"title": "Hydrogen abstraction by a radical, on α-cristobalite SiO₂(101) with 4.9 single silanols per nm²: first SiH₂I₂ binds at O–H and loses I as HI; and in this step the radical NH₂ takes a hydrogen from the grafted group's central atom", "sort": "hydrogen abstraction by a radical", "process": "Steps of this sort occur in a plasma's half-cycle of atomic layer deposition. These molecules and this surface are one of many combinations that were calculated for comparison, and need not be a working process.", "equation": "O–SiH₂I* + NH₂ → O–SiHI* + NH₃", "notation": "A star marks what is bound to the surface. The atoms before a grafted atom count the surface's hydrogens that its ligands have taken, and it may be bonded to more.", "surface": "α-cristobalite SiO₂(101) with 4.9 single silanols per nm², carrying the product of O–H* + SiH₂I₂ → O–SiH₂I* + HI. Its Si atom is bonded to one O of the face's own", "molecules": ["SiH₂I₂, diiodosilane", "NH₂, amino radical"], "series": [{"series": "on several surfaces: first SiH₂I₂ binds at X–H and loses I as HI; and in this step the radical NH₂ takes a hydrogen from the grafted group's central atom", "what_changes": "the surface", "here": "α-cristobalite SiO₂(101) with 4.9 single silanols per nm²"}, {"series": "on α-cristobalite SiO₂(101) with 4.9 single silanols per nm²: first SiH₂I₂ binds at O–H and loses I as HI; and in this step the radical R takes a hydrogen from the grafted group's central atom", "what_changes": "the radical R", "here": "NH₂"}], "method": {"slab": "The slab was cut from the bulk crystal, with two sheets of tetrahedra. Its lowest layers are held at the bulk's places, and their cut bonds are capped with H. Its top was annealed with the learned potential PET-MAD-S 1.6, and r²SCAN+rVV10 then chose among several forms. The cell has r²SCAN+rVV10's own lattice constants. For this record DFT relaxed all but the 40 held atoms of the slab's 115 (Si₃₃H₁₇O₆₄I), in a periodic cell of 12.86 by 12.86 Å at 99° (1.63 nm²) that is 25 Å high. Any DFT that went into making the slab beforehand, as for its lattice constants, was done in our DFT code, another plane-wave PAW code.", "dft": "Plane-wave PAW DFT in VASP 6.6.1, with a cutoff of 500 eV, the Γ point alone, Gaussian smearing of 0.01 eV and a dipole correction. Each gas is one molecule in a box, at the same cutoff. The PAW datasets are VASP's H_GW, I, N_GW_new, O_GW_new and Si, whose projectors are applied in real space on slabs. Structures were converged on r²SCAN+rVV10's own forces, to 0.03 eV/Å unless a doubt says otherwise, by our optimiser, in which a learned potential only chooses the next point. Each energy is then a single point from a fresh start, with its total moment held at a whole number. Where a closed shell on a slab had orbitals that polarise easily, or a narrow gap, a start with opposed moments was tried too, and a triplet if that won, if the gap was narrow or, in r²SCAN+rVV10, if one atom had filled and empty levels close together. A molecule with a small gap was tried at other total moments. Other methods began from r²SCAN+rVV10's moments, and on a slab kept an open shell's total. The lowest state is given, and that search can miss a lower one. The values in HSE06-D3(BJ), rev-vdW-DF2 and RPBE are such single points on r²SCAN+rVV10's structures, and not those methods' own minima or saddles. RPBE has no dispersion term, so can put a state that dispersion binds, as it does a large adsorbed molecule, far too high. Short launches in RPBE start each run, seed its spins, and print the charges of r²SCAN+rVV10's orbitals, which they then hold still. Their energies and forces, of which VASP can warn, aren't used.", "search": "The radical was set down by rule at the 2 most open sites, and the path was sought in DFT from there, with no wider search. Each saddle has a negative curvature in DFT, and was followed down on both sides. Another path, or another reaction altogether, may exist.", "clusters": "A value “on a cluster” is the slab's in HSE06-D3(BJ), plus the named method's less HSE06-D3(BJ)'s on H5INOSi, which is cut from each structure around the reacting atoms, with H on its 1 cut bonds. A gas is its own cluster. Those runs are PySCF's, all-electron and scalar-relativistic (X2C), with density fitting and no counterpoise correction. The functionals are in x2c-TZVPPall with added diffuse functions, and the VV10 and rVV10 terms are evaluated on densities that were converged without them. CCSD(T) is on restricted Hartree–Fock orbitals in x2c-TZVPPall, with a frozen core, and without the empty natural orbitals that MP2 and HSE06 hardly fill. MP2 adds those orbitals and the step to x2c-QZVPPall with diffuse functions, without extrapolating. Whatever the cluster leaves out, such as most of a molecule's binding by dispersion, stays the hybrid's. As a test of the cut, the change from r²SCAN+rVV10 to HSE06-D3(BJ) in the reaction energy differs by 0.02 eV between cluster and slab, or 3% of that value. In six other cases, ωB97M-V's values on a cluster lay a mean 0.07 eV (6%) from its values on the whole slab in our DFT code, mostly binding more, and 0.19 eV (25%) for one adsorption.", "zero_point_terms": "They are harmonic, from the vibrations of 8 atoms at and around the reacting bonds, with all the others held. Each is for r²SCAN+rVV10's own states, and needn't suit a method whose value is between others. DFT's are from central differences of 0.03 Å, which soften the turning of an X–H, so that a free H₂'s or HF's reads up to about 200i cm⁻¹. "}, "known_errors": ["This sort of step hasn't been checked against measurements. Where 17 of our saddles' energies from the gas were set against experiments, mostly for small molecules on silicon and metals, r²SCAN+rVV10 was off by 0.38 eV on average (70% of their mean size), and too low in 16. On the same structures the error was 0.30 eV (55%) in rev-vdW-DF2, 0.28 eV (51%) in RPBE. These checks, and any counts of repeated searches, are from calculations in our DFT code, another code. On our DFT code's structures for 81 cases, VASP's barriers and energies differed from that code's by a mean 0.016 eV in r²SCAN+rVV10 (1.4% of their mean size), by 0.009 eV or less in HSE06-D3(BJ) and RPBE (under 1%), and by 0.031 eV in rev-vdW-DF2 (3%). In the 38 quickest of 64 cases that were repeated whole, r²SCAN+rVV10's values differed by a median 0.013 eV (1%). But three of those searches ended with another path or site, and had values up to fourfold, or 1.5 eV, apart.", "In our DFT code, a finer k-mesh moved barriers and reaction energies by under 0.01 eV on average (under 1%), and by 0.17 eV at most.", "Energies are electronic ones, extrapolated to no smearing, with no zero-point, thermal or entropy terms and no spin–orbit coupling. They hold for this slab and coverage, and the slab's size wasn't varied for this case."], "doubts": ["Some of these results are doubtful; see the notes after them."], "reacting_bonds": {"site_and_mechanism": "from a SiH₂ bonded to one I and one O", "bonds_to_form": ["N116–H113"], "bonds_to_break": ["Si112–H113"]}, "outcome": "One saddle was found on the path. The path's largest rise is from the path's end to the products apart.", "values": [{"quantity": "barrier", "definition": "The energy of the saddle less that of the path's start.", "eV": {"r²SCAN+rVV10": 0.08, "CCSD(T) on a cluster": 0.29, "HSE06-D3(BJ)": 0.11, "rev-vdW-DF2": -0.03, "RPBE": 0.02, "ωB97M-V on a cluster": 0.24}, "agreement": "The slab's 3 methods with dispersion lie on both sides of zero, and span 0.14 eV.", "zero_point_term_to_add_eV": {"r²SCAN+rVV10": -0.02}}, {"quantity": "saddle's energy from the gas", "definition": "The energy of the saddle less that of the reactants apart. It's negative where the saddle lies below the gas's level.", "eV": {"r²SCAN+rVV10": -0.51, "CCSD(T) on a cluster": -0.3, "HSE06-D3(BJ)": -0.48, "rev-vdW-DF2": -0.63, "RPBE": -0.29, "ωB97M-V on a cluster": -0.34}, "agreement": "The slab's 3 methods with dispersion agree on the sign, and span 0.15 eV, or 29% of r²SCAN+rVV10's value. RPBE, without dispersion, has the same sign as r²SCAN+rVV10.", "zero_point_term_to_add_eV": {"r²SCAN+rVV10": 0.07}}, {"quantity": "reverse barrier", "definition": "The energy of the saddle less that of the path's end.", "eV": {"r²SCAN+rVV10": 1.05, "CCSD(T) on a cluster": 1.17, "HSE06-D3(BJ)": 1.16, "rev-vdW-DF2": 1.09, "RPBE": 1.07, "ωB97M-V on a cluster": 1.18}, "agreement": "The slab's 3 methods with dispersion span 0.11 eV, or 10% of r²SCAN+rVV10's value.", "zero_point_term_to_add_eV": {"r²SCAN+rVV10": -0.18}}, {"quantity": "largest rise", "definition": "Each method's own largest rise from one state to a later one, between the reactants and the products, among the states that it calculated. In r²SCAN+rVV10 it's from the path's end to the products apart.", "eV": {"r²SCAN+rVV10": 0.66, "CCSD(T) on a cluster": 0.64, "HSE06-D3(BJ)": 0.67, "rev-vdW-DF2": 0.65, "RPBE": 0.32, "ωB97M-V on a cluster": 0.65}, "agreement": "The slab's 3 methods with dispersion span 0.02 eV, or 3% of r²SCAN+rVV10's value.", "zero_point_term_to_add_eV": {"r²SCAN+rVV10": -0.09}}, {"quantity": "adsorption energy", "definition": "The energy of the path's start less that of the reactants apart. It's negative where the gas binds, before it reacts. That state is only where the aimed path led, and no other place was searched.", "eV": {"r²SCAN+rVV10": -0.59, "CCSD(T) on a cluster": -0.58, "HSE06-D3(BJ)": -0.6, "rev-vdW-DF2": -0.6, "RPBE": -0.32, "ωB97M-V on a cluster": -0.58}, "agreement": "The slab's 3 methods with dispersion agree on the sign, and span 0.01 eV, or 2% of r²SCAN+rVV10's value. RPBE, without dispersion, has the same sign as r²SCAN+rVV10.", "zero_point_term_to_add_eV": {"r²SCAN+rVV10": 0.09}}, {"quantity": "reaction energy", "definition": "The energy of the products apart less that of the reactants apart. It's negative where the step releases energy. The surface after was relaxed from this path's end, and may not be in its lowest form.", "eV": {"r²SCAN+rVV10": -0.89, "CCSD(T) on a cluster": -0.82, "HSE06-D3(BJ)": -0.98, "rev-vdW-DF2": -1.07, "RPBE": -1.04, "ωB97M-V on a cluster": -0.87}, "agreement": "The slab's 3 methods with dispersion agree on the sign, and span 0.18 eV, or 20% of r²SCAN+rVV10's value. RPBE, without dispersion, has the same sign as r²SCAN+rVV10.", "zero_point_term_to_add_eV": {"r²SCAN+rVV10": 0.15}}, {"quantity": "reaction energy before anything leaves", "definition": "The energy of the path's end less that of the reactants apart.", "eV": {"r²SCAN+rVV10": -1.56, "CCSD(T) on a cluster": -1.47, "HSE06-D3(BJ)": -1.65, "rev-vdW-DF2": -1.73, "RPBE": -1.36, "ωB97M-V on a cluster": -1.52}, "agreement": "The slab's 3 methods with dispersion agree on the sign, and span 0.17 eV, or 11% of r²SCAN+rVV10's value. RPBE, without dispersion, has the same sign as r²SCAN+rVV10.", "zero_point_term_to_add_eV": {"r²SCAN+rVV10": 0.25}}, {"quantity": "desorption energy of what leaves", "definition": "The energy of the products apart less that of the path's end. It includes the surface's relaxation afterwards, and no barrier to it was searched for.", "eV": {"r²SCAN+rVV10": 0.66, "CCSD(T) on a cluster": 0.64, "HSE06-D3(BJ)": 0.67, "rev-vdW-DF2": 0.65, "RPBE": 0.32, "ωB97M-V on a cluster": 0.65}, "agreement": "The slab's 3 methods with dispersion agree on the sign, and span 0.02 eV, or 3% of r²SCAN+rVV10's value. RPBE, without dispersion, has the same sign as r²SCAN+rVV10.", "zero_point_term_to_add_eV": {"r²SCAN+rVV10": -0.09}}], "rate_constants": {"about": "log₁₀ of rates in s⁻¹ over one saddle at one site, by harmonic transition-state theory. Each takes its method's energies, and r²SCAN+rVV10's quantum vibrations of the atoms that the zero-point terms cover, with those under 50 cm⁻¹ raised to that. The spread is that of the methods with dispersion. It isn't the whole error, since tunnelling, other paths, anharmonic motion and the other atoms' entropy are left out. None is given where a barrier is too low for the theory, or from a molecule that the method binds by under 3kT. They haven't been checked against measurements, and aren't rates of growth or etching.", "tables": [{"of": "From the gas over the saddle. It's for a free site and an ideal gas at 1 Torr, and holds while adsorbed molecules mostly desorb again. None is given where they would mostly fill the site.", "rates": [{"celsius": 200, "log10_per_second": {"r²SCAN+rVV10": null, "CCSD(T) on a cluster": 4.8, "HSE06-D3(BJ)": null, "rev-vdW-DF2": null, "RPBE": 4.8, "ωB97M-V on a cluster": null}}, {"celsius": 300, "log10_per_second": {"r²SCAN+rVV10": null, "CCSD(T) on a cluster": 4.4, "HSE06-D3(BJ)": null, "rev-vdW-DF2": null, "RPBE": 4.4, "ωB97M-V on a cluster": 4.8}}, {"celsius": 400, "log10_per_second": {"r²SCAN+rVV10": null, "CCSD(T) on a cluster": 4.1, "HSE06-D3(BJ)": null, "rev-vdW-DF2": null, "RPBE": 4.1, "ωB97M-V on a cluster": 4.4}}]}, {"of": "From the path's start over the saddle. The molecule can desorb instead, so this doesn't rank gases by how readily they react. Another stretch of the step rises by more than this barrier, so the whole step can be slower.", "rates": [{"celsius": 100, "log10_per_second": {"r²SCAN+rVV10": 11.0, "CCSD(T) on a cluster": 8.3, "HSE06-D3(BJ)": 10.6, "rev-vdW-DF2": null, "RPBE": null, "ωB97M-V on a cluster": 8.8}}, {"celsius": 200, "log10_per_second": {"r²SCAN+rVV10": 11.1, "CCSD(T) on a cluster": 9.0, "HSE06-D3(BJ)": 10.8, "rev-vdW-DF2": null, "RPBE": null, "ωB97M-V on a cluster": 9.4}}, {"celsius": 300, "log10_per_second": {"r²SCAN+rVV10": 11.2, "CCSD(T) on a cluster": 9.5, "HSE06-D3(BJ)": 11.0, "rev-vdW-DF2": null, "RPBE": null, "ωB97M-V on a cluster": 9.8}}, {"celsius": 400, "log10_per_second": {"r²SCAN+rVV10": 11.3, "CCSD(T) on a cluster": 9.8, "HSE06-D3(BJ)": 11.1, "rev-vdW-DF2": null, "RPBE": null, "ωB97M-V on a cluster": 10.1}}]}, {"of": "Backwards from the path's end over the saddle. The molecule can desorb instead, so this doesn't rank gases by how readily they react.", "rates": [{"celsius": 100, "log10_per_second": {"r²SCAN+rVV10": 0.2, "CCSD(T) on a cluster": -1.4, "HSE06-D3(BJ)": -1.3, "rev-vdW-DF2": -0.3, "RPBE": 0.0, "ωB97M-V on a cluster": -1.5}, "spread_in_decades": 1.7}, {"celsius": 200, "log10_per_second": {"r²SCAN+rVV10": 2.7, "CCSD(T) on a cluster": 1.5, "HSE06-D3(BJ)": 1.5, "rev-vdW-DF2": 2.3, "RPBE": 2.5, "ωB97M-V on a cluster": 1.4}, "spread_in_decades": 1.3}, {"celsius": 300, "log10_per_second": {"r²SCAN+rVV10": 4.4, "CCSD(T) on a cluster": 3.3, "HSE06-D3(BJ)": 3.4, "rev-vdW-DF2": 4.0, "RPBE": 4.2, "ωB97M-V on a cluster": 3.3}, "spread_in_decades": 1.1}, {"celsius": 400, "log10_per_second": {"r²SCAN+rVV10": 5.5, "CCSD(T) on a cluster": 4.6, "HSE06-D3(BJ)": 4.7, "rev-vdW-DF2": 5.2, "RPBE": 5.4, "ωB97M-V on a cluster": 4.6}, "spread_in_decades": 0.9}]}]}, "notes": ["A separate search over sites and conformers found no product of this equation alone that lies more than 0.05 eV below this path's.", "HSE06-D3(BJ)'s exact exchange is on VASP's coarser grid (PRECFOCK = Fast). "], "states": {"about": "All of these are r²SCAN+rVV10's, unless a key names another method. An atom's number is its place in the cell, and a bonded neighbour is any atom within about 1.3 times the sum of the covalent radii, which at a saddle can be a mere contact. Energies count from the surface before the step, with any arriving gas far away. An imaginary wavenumber is from DFT's curvature along a direction that the optimiser's model gave, so its size is roughly a lower limit. Stiff vibrations are the harmonic ones above 1300 cm⁻¹, of the atoms around the reacting bonds alone. An atom's moment is that within its Voronoi cell. A slab's gap and edges are those of the whole thin slab at its k-points, surface states and underside included, so they aren't the material's own. Where a molecule has no bound empty level, its LUMO is a state of its box. The dipole is the whole cell's, and is positive where its positive end is on top. Bader's charges are from VASP's smooth valence density, in basins that critic2 found, and in tests lay up to 0.23 e from those of our DFT code (about 6% of Si's, and 10% of H's). ", "in_order": [{"state": "the surface before the step", "is": "a minimum", "lengths_Å": {"Si112–H113": 1.47}, "stiff_vibrations_per_cm": [2262, 2278], "bonded_neighbours_Å": {"Si112": "H113 1.47, H114 1.47, O105 1.61, I115 2.47", "H113": "Si112 1.47"}, "bader_charges_e": {"Si112": 2.68, "H113": -0.62}, "gap_eV": {"r²SCAN+rVV10": 5.65, "HSE06-D3(BJ)": 6.28}, "band_edges_from_the_vacuum_eV": {"r²SCAN+rVV10": {"highest_filled": -7.12, "lowest_empty": -1.46}, "HSE06-D3(BJ)": {"highest_filled": -7.59, "lowest_empty": -1.31}}, "dipole_e_Å": 0.01}, {"state": "the arriving gas", "is": "a molecule of NH₂", "stiff_vibrations_per_cm": [1527, 3339, 3430], "bonded_neighbours_Å": {"N116": "H117 1.03, H118 1.03"}, "bader_charges_e": {"N116": -0.76}, "moments_muB": {"molecule": 1.0, "N116": 0.86}, "homo_lumo_gap_eV": {"r²SCAN+rVV10": 3.94, "HSE06-D3(BJ)": 5.16}}, {"state": "the path's start", "is": "a minimum", "energy_eV": -0.59, "lengths_Å": {"N116–H113": 2.59, "Si112–H113": 1.48}, "stiff_vibrations_per_cm": [1528, 2236, 2254, 3329, 3455], "bonded_neighbours_Å": {"Si112": "H114 1.48, H113 1.48, O105 1.62, I115 2.45", "H113": "Si112 1.48", "N116": "H118 1.02, H117 1.03"}, "bader_charges_e": {"Si112": 2.68, "H113": -0.62, "N116": -0.86, "sum over the atoms from the gas": 0.03}, "moments_muB": {"cell": 1.0, "N116": 0.84}, "gap_eV": {"r²SCAN+rVV10": 2.76, "HSE06-D3(BJ)": 3.66}, "dipole_e_Å": 0.23}, {"state": "the saddle", "is": "a saddle", "energy_eV": -0.51, "lengths_Å": {"N116–H113": 1.64, "Si112–H113": 1.54}, "angles_deg": {"Si112–H113–N116": 157}, "imaginary_wavenumber_per_cm": 308, "stiff_vibrations_per_cm": [1483, 1525, 2236, 3354, 3471], "bonded_neighbours_Å": {"Si112": "H114 1.48, H113 1.54, O105 1.61, I115 2.45", "H113": "Si112 1.54", "N116": "H118 1.02, H117 1.03"}, "bader_charges_e": {"Si112": 2.59, "H113": -0.45, "N116": -0.97}, "moments_muB": {"cell": 1.0, "N116": 0.64}, "gap_eV": {"r²SCAN+rVV10": 2.42, "HSE06-D3(BJ)": 3.3}, "dipole_e_Å": 0.27}, {"state": "the path's end", "is": "a minimum", "energy_eV": -1.56, "lengths_Å": {"N116–H113": 1.01, "Si112–H113": 3.67}, "stiff_vibrations_per_cm": [1655, 1676, 2132, 3407, 3510, 3559], "bonded_neighbours_Å": {"Si112": "H114 1.49, O105 1.63, I115 2.47", "H113": "N116 1.01", "N116": "H113 1.01, H118 1.02, H117 1.02"}, "bader_charges_e": {"Si112": 1.97, "H113": 0.45, "N116": -1.3}, "moments_muB": {"cell": 1.0, "Si112": 0.62, "H114": 0.12, "I115": 0.12}, "gap_eV": {"r²SCAN+rVV10": 2.26, "HSE06-D3(BJ)": 2.73}, "dipole_e_Å": 0.21}, {"state": "the surface after the step", "is": "a minimum", "stiff_vibrations_per_cm": [2155], "bonded_neighbours_Å": {"Si112": "H114 1.49, O105 1.62, I115 2.49"}, "bader_charges_e": {"Si112": 1.97}, "moments_muB": {"cell": 1.0, "Si112": 0.62, "I115": 0.13, "H114": 0.11}, "gap_eV": {"r²SCAN+rVV10": 2.24, "HSE06-D3(BJ)": 2.74}, "band_edges_from_the_vacuum_eV": {"r²SCAN+rVV10": {"highest_filled": -5.68, "lowest_empty": -3.44}, "HSE06-D3(BJ)": {"highest_filled": -6.09, "lowest_empty": -3.35}}, "dipole_e_Å": -0.03}, {"state": "the leaving gas", "is": "a molecule of NH₃", "lengths_Å": {"N116–H113": 1.01}, "stiff_vibrations_per_cm": [1660, 1665, 3447, 3569, 3570], "bonded_neighbours_Å": {"H113": "N116 1.01", "N116": "H118 1.01, H113 1.01, H117 1.01"}, "bader_charges_e": {"H113": 0.4, "N116": -1.2}, "homo_lumo_gap_eV": {"r²SCAN+rVV10": 6.21, "HSE06-D3(BJ)": 6.75}}]}, "structures": {"about": "Positions in Å of the reacting groups and the atoms that hold them, with the vacuum along +z. The slab is periodic in its plane, so two bonded atoms may be printed a cell apart. The minima and saddles are r²SCAN+rVV10's.", "the path's start": "O105 4.93 11.63 14.21; Si112 5.08 12.06 15.77; H113 4.40 11.06 16.60; H114 6.50 12.22 16.14; I115 4.00 14.23 16.14; N116 2.74 9.47 15.41; H117 3.57 9.05 14.96; H118 2.55 8.91 16.24", "the saddle": "O105 4.97 11.61 14.18; Si112 4.56 11.61 15.74; H113 3.46 10.54 15.92; H114 5.74 11.35 16.58; I115 3.61 13.76 16.41; N116 2.49 9.30 15.48; H117 3.24 8.76 15.04; H118 2.39 8.91 16.43", "the path's end": "O105 4.92 11.66 14.22; Si112 4.29 11.94 15.69; H113 2.30 8.92 16.33; H114 5.27 11.43 16.70; I115 4.04 14.37 16.06; N116 2.26 8.94 15.31; H117 3.18 8.69 14.96; H118 1.63 8.19 15.03"}, "notes_on_the_results": {"doubts": ["The radical takes a hydrogen bond from a surface OH at the path's start and at its top saddle. "]}, "run_times": ["search for the lowest product with the learned potential PET-MAD and D3(BJ), 2 runs (117 to 118 atoms): 468 to 507 s each on 16 vCPUs (AMD EPYC).", "first guesses at the step's saddles with the learned potential PET-MAD and D3(BJ) (117 atoms): 406 s on 16 vCPUs (AMD EPYC).", "relaxations with a learned potential, and not DFT (115 atoms): 37 s on one shared H100.", "checks of the proposed structures with the learned potential PET-MAD and D3(BJ) (117 atoms): 46 s on 8 vCPUs (AMD EPYC).", "single points of a molecule or a capped cluster in HSE06-D3(BJ), ωB97M-V, r²SCAN+rVV10, in a triple-zeta basis, in PySCF, 7 runs (3 to 9 atoms): 12 to 141 s each on 8 vCPUs (AMD EPYC, Intel Xeon).", "CCSD(T) of a molecule or a capped cluster in a triple-zeta basis, with MP2 in a quadruple-zeta one, in PySCF, 3 runs (3 to 6 atoms): 8 to 33 s each on 8 vCPUs (AMD EPYC, Intel Xeon).", "CCSD(T) of a molecule or a capped cluster in a triple-zeta basis, with MP2 in a quadruple-zeta one, in PySCF, 4 runs (5 to 9 atoms): 100 to 306 s each on 16 vCPUs (AMD EPYC)."]}